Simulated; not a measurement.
{"material": "amorphous Hf₄₉Ti₂₃Zr₁₆Sc₁₂ oxide", "nominal_atomic_percent": {"Hf": 16.67, "O": 65.99, "Sc": 4.08, "Ti": 7.82, "Zr": 5.44}, "how_its_cells_were_made": "The learned potential PET-MAD-S 1.6 cooled 6 melts of about 102 atoms (starting temperature 4300 to 4500 K) at 95 to 290 K/ps, with its pressure corrected to DFT's, to 45% of their starting temperature, and then to 300 K in a few ps. VASP, in r²SCAN+rVV10 without spin, then relaxed each glass's atoms and volume at 0 K. Springs kept the hot anions from pairing. So fast a quench leaves more disorder than a real glass has, and the composition may really crystallise or unmix.", "cell": "Number 6 of 6. One cell's values scatter about the glass's.", "atoms_in_the_cell": {"Hf": 17, "O": 66, "Sc": 4, "Ti": 8, "Zr": 5}, "structure": {"method": "A learned potential's quench, last relaxed in r²SCAN+rVV10 by our DFT code.", "cubic_cell_side_angstrom": 10.67, "positions_angstrom": {"Hf": [[10.38, 2.36, 5.36], [5.84, 0.04, 2.22], [7.0, 3.57, 0.43], [3.76, 1.07, 5.42], [8.71, 1.64, 2.68], [1.28, 8.36, 8.25], [10.37, 6.26, 5.45], [7.11, 0.98, 5.87], [7.01, 9.95, 9.6], [3.38, 2.69, 0.72], [10.6, 4.97, 2.68], [6.17, 6.25, 8.82], [9.19, 9.03, 3.45], [5.83, 3.1, 3.53], [9.59, 0.77, 8.22], [1.41, 8.02, 2.11], [5.15, 1.75, 8.79]], "O": [[9.21, 6.58, 7.09], [7.26, 8.03, 8.63], [6.93, 1.34, 9.56], [4.1, 0.83, 1.56], [10.2, 9.4, 7.63], [5.2, 10.37, 6.25], [3.31, 8.07, 1.06], [3.28, 4.72, 0.14], [9.97, 0.62, 4.15], [4.03, 5.41, 5.72], [7.09, 5.15, 7.18], [4.1, 8.29, 5.61], [2.09, 6.65, 8.95], [3.37, 1.32, 9.81], [1.98, 4.05, 8.06], [10.18, 4.25, 6.2], [7.86, 7.58, 2.92], [7.57, 9.69, 5.2], [6.56, 1.97, 1.97], [9.65, 2.73, 8.94], [8.82, 1.79, 6.56], [7.78, 10.44, 7.61], [5.19, 3.03, 10.39], [6.26, 7.18, 5.04], [1.73, 10.04, 1.35], [9.47, 8.09, 5.22], [0.8, 9.23, 3.83], [1.53, 6.13, 1.38], [1.96, 2.42, 2.25], [5.58, 6.33, 0.01], [5.11, 6.23, 2.95], [4.14, 3.72, 2.45], [5.52, 1.04, 4.23], [6.34, 4.58, 4.76], [2.9, 9.28, 9.05], [7.56, 4.78, 9.61], [2.36, 9.55, 6.75], [1.6, 3.02, 10.33], [2.91, 10.37, 4.24], [0.54, 8.53, 10.09], [10.12, 8.8, 1.68], [1.38, 7.15, 6.3], [0.1, 6.88, 3.4], [8.96, 10.31, 10.04], [5.79, 9.68, 0.51], [8.91, 5.4, 3.99], [10.11, 3.1, 3.41], [6.93, 4.55, 2.2], [2.76, 7.45, 3.71], [10.38, 0.88, 1.58], [0.55, 0.72, 9.61], [7.9, 10.43, 2.58], [10.46, 4.39, 0.82], [3.51, 1.62, 7.33], [8.63, 2.61, 0.9], [6.01, 2.44, 6.92], [5.17, 10.34, 8.72], [7.68, 2.24, 4.36], [5.3, 9.1, 3.3], [4.14, 2.99, 4.86], [4.78, 4.79, 8.09], [1.51, 4.73, 4.0], [0.56, 1.4, 7.04], [10.33, 5.51, 9.1], [4.65, 7.47, 7.99], [1.78, 1.98, 4.76]], "Sc": [[3.53, 9.95, 0.24], [1.2, 0.55, 3.07], [10.43, 2.4, 0.18], [2.99, 5.64, 7.5]], "Ti": [[10.6, 9.99, 0.28], [5.82, 8.99, 4.94], [2.21, 8.8, 5.01], [7.24, 6.01, 3.52], [4.34, 6.71, 4.53], [5.66, 4.3, 6.48], [2.62, 3.37, 3.69], [4.14, 9.17, 7.62]], "Zr": [[8.55, 8.53, 6.95], [9.08, 4.58, 8.05], [1.86, 2.08, 8.44], [1.29, 5.13, 10.19], [4.05, 6.23, 1.21]]}}, "density": {"method": "The volume that VASP's r²SCAN+rVV10 gave after the learned potential's quench.", "known_error": "It was 4% from the measured density (root mean square) in 45 oxide glasses and dense films.", "g_per_cm3": 6.98}, "thermal_conductivity": {"method": "Calculated by the harmonic theory of Allen and Feldman, in r²SCAN+rVV10 without spin, by our plane-wave PAW DFT code. That relaxed the cell's atoms again at its volume, to 0.003 eV/Å, and found its force constants by perturbation theory, at 500 eV and Γ. They were interpolated to 4×4×4 wavevectors, with the long-ranged forces of the Born charges. A mode's diffusivity sums its couplings to the others by the heat flux, and we gave that sum's delta function a Gaussian's standard deviation of 1.2 meV, which is four spacings of the lower half of the modes. The modes have Bose–Einstein statistics, and the structure is frozen at every temperature. Anharmonicity, the long free paths of sound waves, any electrons' heat and a film's interfaces are left out.", "known_error": "It usually reads low, and it failed its check on films. For about 55 bulk oxide glasses at room temperature, it gave a median 0.8 of the measured value, and 0.65 to 1.1 for eight in ten. About a quarter of those were measured as diffusivities, which we multiplied by our own heat capacities. For 19 oxide and nitride films the median was 0.8 too, but that range was 0.5 to 1.6, and it predicted the changes between one laboratory's films no better than assuming none. In–Zn and In–Ga–Zn oxides read 0.45 to 0.75, and no oxide of Hf or Zr could be checked. Other temperatures are nearly unchecked, and the cold values can be much lower still, as Si₃N₄'s was at 100 K.", "cautions": ["Some of these results are doubtful; see the notes after them."], "at_300_k_w_per_m_k": 0.895, "along_x_y_and_z_at_300_k_w_per_m_k": [0.884, 0.869, 0.932], "by_temperature_w_per_m_k": {"100 K": 0.41, "150 K": 0.586, "200 K": 0.722, "250 K": 0.822, "300 K": 0.895, "400 K": 0.987, "500 K": 1.04, "600 K": 1.07}, "notes_on_the_results": {"cautions": ["In this cell, some interpolated modes away from Γ are imaginary, and are left out."]}}, "dielectric_response": {"method": "Perturbation theory in r²SCAN+rVV10 by our DFT code, on a shifted 2×2×2 mesh, with the ions' part from the harmonic modes at Γ. One soft mode can dominate that part in a cell.", "known_error": "These weren't themselves checked against measurements. In 356 oxide cells both constants were a median 2% above those of a method in VASP, whose static constant erred by about 25% against measured oxides. That one was 1.6 to 1.8 times too high for five of nine films with much La or Zr, and only 0.4 to 0.6 of the four highest measured constants, those of Nb₂O₅, SrTa₂O₆, LaLuO₃ and a bismuth borate.", "electronic_dielectric_constant": 4.61, "static_dielectric_constant": 24.3, "mean_born_charges_e": {"Hf": 5.11, "O": -2.52, "Sc": 3.91, "Ti": 4.69, "Zr": 5.21}}, "notes_on_the_results": {"remarks": ["1 of the 6 melts showed Bragg peaks at first, and ended amorphous only when cooled again, faster."]}, "run_times": ["r²SCAN+rVV10 relaxation, perturbation theory with a field and Allen–Feldman sums in our DFT code (100 atoms): 691 s on 16 vCPUs (AMD EPYC)."]}